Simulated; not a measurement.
{"formula": "HfTiCu2Sn4", "space_group": "P4mm", "property": "relaxed structure and formation energy", "method": {"name": "r²SCAN", "program": "dft", "known_error": "On alloys and other crystals with few anions or none in our tests, it missed measured formation enthalpies by 0.05 eV per atom and volumes by 1.5% on average."}, "notes": ["A learned potential took the relaxation's first steps, and DFT finished it. No distortion of lower symmetry was looked for, except any that an order of spins or orbitals brings, so the crystal may be unstable against one.", "The values with spin–orbit coupling rest on a further run, with no atom moved. All the others leave it out.", "The hull is built from a list of measured and predicted phases of these elements, in the same method. Most of those were relaxed by a learned potential and then loosely by DFT, which in a few left the potential's cell as it was.", "In our tests the cohesive energies of 22 transition metals missed by 0.4 eV per atom on average, and a compound carries its elements' errors in proportion.", "The states at the Fermi level are averaged over about 0.1 eV.", "A label such as Sn1 counts that element's sites, in the structure's order.", "Our list of phases has no other structure of this formula, so none was compared.", "r²SCAN puts grey tin, the reference for Sn, about 0.1 eV per atom too far below white tin, the metal (against the real difference in Mehl et al., arXiv:2010.07168). So a metal's formation energy can be about 0.1 eV too high for each Sn atom, as our fit to measured intermetallics also finds, with a wide scatter. That changes its energy above the hull only where elemental Sn is a competing phase."], "structure": {"cell": {"a": 4.121, "c": 9.041}, "sites": [["Hf", "1a", 0, 0, 0], ["Ti", "1b", 0.5, 0.5, 0.5007], ["Cu", "2c", 0.5, 0, 0.7468], ["Sn", "1a", 0, 0, 0.5701], ["Sn", "1b", 0.5, 0.5, 0.9245], ["Sn", "2c", 0.5, 0, 0.2569]], "relaxed_in": "r²SCAN", "before_relaxation": {"source": "a calculated one from the Open Quantum Materials Database", "space_group": "P4mm", "cell": {"a": 4.136, "c": 9.089}, "sites": [["Hf", "1a", 0, 0, 0], ["Ti", "1b", 0.5, 0.5, 0.4992], ["Cu", "2c", 0.5, 0, 0.7461], ["Sn", "1a", 0, 0, 0.5658], ["Sn", "1b", 0.5, 0.5, 0.9278], ["Sn", "2c", 0.5, 0, 0.2567]]}}, "values": {"formation_energy_eV_per_atom": -0.154, "energy_above_hull_meV_per_atom": 51, "cohesive_energy_eV_per_atom": 4.14, "band_gap_eV": 0.0, "states_at_fermi_level_per_eV_per_atom": 0.56, "unenhanced_sommerfeld_coefficient_mJ_per_K2_per_mol_of_atoms": 1.32, "density_g_per_cm3": 8.96, "volume_Å3_per_atom": 19.19, "magnetic_order": "none", "formation_energy_with_spin_orbit_eV_per_atom": -0.153, "band_gap_with_spin_orbit_eV": 0.0, "states_at_fermi_level_with_spin_orbit_per_eV_per_atom": 0.56, "dimensions_of_bonding": 3, "is_polar": true, "nearest_neighbours_Å": {"Cu–Sn": 2.61, "Sn–Sn": 2.91, "Ti–Sn": 2.98, "Hf–Sn": 2.99}, "neighbours": {"Hf": "8 Sn (4 at 2.99 and 4 at 3.10 Å) and 4 Cu at 3.08 Å [distorted cuboctahedron]", "Ti": "8 Sn (4 at 2.98 and 4 at 3.02 Å) and 4 Cu at 3.03 Å [distorted cuboctahedron]", "Cu": "4 Sn at 2.61 Å, 4 Cu at 2.91 Å, 2 Ti at 3.03 Å and 2 Hf at 3.08 Å [cuboctahedron]", "Sn1": "4 Cu at 2.61 Å, 4 Ti at 2.98 Å and 4 Sn at 3.50 Å", "Sn2": "4 Cu at 2.61 Å, 4 Hf at 2.99 Å and 4 Sn at 3.64 Å", "Sn3": "8 Sn (4 at 2.91, 2 at 3.50 and 2 at 3.64 Å), 2 Ti at 3.02 Å and 2 Hf at 3.10 Å"}, "lowest_mixture_of_other_formulas": [{"formula": "Cu2HfSn", "space_group": "P6_3/mmc", "share_of_atoms": 0.5, "formation_energy_eV_per_atom": -0.222, "structure_is_from": "Alexandria"}, {"formula": "Ti2Sn3", "space_group": "Cmce", "share_of_atoms": 0.312, "formation_energy_eV_per_atom": -0.303, "structure_is_from": "the Materials Project"}, {"formula": "Sn", "share_of_atoms": 0.188}], "energy_above_that_mixture_meV_per_atom": 51}, "notes_on_the_results": {"notes": ["The formation energy is relative to hcp Hf, ω-Ti (lower in r²SCAN than its usual form), fcc Cu and grey Sn.", "No lower state came from starting with parallel or opposed spins."]}, "run_times": {"relaxation_and_ground_state": ["The learned potential PET-MAD, first guess at the structure, which DFT may not use (8 atoms): 12 s on 4 vCPUs (AMD EPYC).", "r²SCAN single point, 12 runs: from 9 s (8 atoms, 196 k-points, light settings) to 3.1 min (16 atoms, 98 k-points, spin-polarised, light settings) on 4 vCPUs (AMD EPYC), summing to 9.7 min.", "r²SCAN single point (16 atoms, 128 k-points, spin-polarised, light settings): 39 s on 16 vCPUs (AMD EPYC).", "r²SCAN relaxation (8 atoms, 256 k-points, 5 steps): 64 s on 4 vCPUs (AMD EPYC).", "r²SCAN single point with band energies (8 atoms, 294 k-points, bands at 144 k-points): 33 s on 4 vCPUs (AMD EPYC).", "r²SCAN single point with density of states (8 atoms, 128 k-points, 1,024-point k-mesh for the density of states): 19 s on 4 vCPUs (AMD EPYC).", "r²SCAN+SOC single point with density of states (8 atoms, 128 k-points, 1,024-point k-mesh for the density of states): 50 s on 16 vCPUs (AMD EPYC).", "Together these used 71 vCPU-minutes."]}}